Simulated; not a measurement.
{"formula": "In5Te", "space_group": "Cmmm", "property": "optical response and colour of a metal", "method": {"name": "r²SCAN", "program": "dft", "known_error": "In our tests on 21 metals, its reflectance near 633 nm missed the measured one by 4 percentage points in the median, but by 19 to 28 in copper, TiN and AuAl₂, and in an earlier test by 38 in VN."}, "notes": ["The spectrum is that of independent particles, without local fields or spin–orbit coupling. The free electrons' damping isn't calculated, but taken as 0.1 eV. The transitions between bands are smeared by 0.1 eV, and their lifetimes, which would smooth peaks and dips, are left out.", "A reflectance is a flat surface's at normal incidence, and the colour is that of its mirror reflection in daylight. They and ε are means over polarisations. The film is free-standing and has that mean ε, and the sunlight is AM1.5G. The sphere is far smaller than the wavelength, and a value for a range is a mean over photon energy.", "The lowest plasmon is taken as the first energy at which ε₁ rises through zero with an ε₂ under 2, or under 5 if that zero is sharp. The strongest peak of energy loss can lie far higher. Over 8 eV ε₁ often grazes zero, so the plasmon can be many eV wide, and another zero could have counted. Its energy hasn't been tested against measurement."], "caution": "The crystal's structure or ground state is in some doubt; see the notes after the results.", "values": {"unscreened_plasma_energy_of_free_electrons_eV": 5.82, "least_unscreened_plasma_energy_over_polarisations_eV": 5.56, "polarisation_of_plasmon_and_onset": "along a", "lowest_plasmon_eV": 11.67, "interband_onset_eV": null, "reflectance_percent": {"450 nm": 73, "550 nm": 73, "633 nm": 75, "650 nm": 75}, "permittivity_at_633_nm": {"ε1": -22, "ε2": 22}, "interband_ε2": {"0.5 eV": 125, "0.75 eV": 95, "1 eV": 70, "1.25 eV": 49, "1.5 eV": 36, "2 eV": 21, "3 eV": 11, "5 eV": 2.7}, "plasmonic_quality_−ε1/ε2_at_633_nm": 0.97, "colour_CIELAB": {"L*": 88, "a*": 1, "b*": 0, "C*": 1}, "sunlight_absorbed_by_an_opaque_piece_percent": 23, "daylight_through_a_10_nm_film_percent": 18, "width_of_hyperbolic_range_eV": 0.0, "absorption_of_a_small_sphere_in_water_um2_per_um3": {"400 to 700 nm": 10, "700 to 1350 nm": 2.4}, "mean_interband_ε2_from_800_to_2500_nm": 71}, "structure": {"cell": {"a": 4.315, "b": 13.754, "c": 5.756}, "sites": [["In", "2a", 0, 0, 0], ["In", "4i", 0, 0.3311, 0], ["In", "4j", 0, 0.168, 0.5], ["Te", "2c", 0.5, 0, 0.5]], "relaxed_in": "r²SCAN", "starting_structure": "a calculated one from the Alexandria database"}, "ground_state": {"method": "r²SCAN", "program": "dft", "energy_above_hull_meV_per_atom": 135, "magnetic_order": "none"}, "notes_on_the_results": {"notes": ["The free electrons' plasma energy is 5.82 eV (6.3 along a, 5.6 along b and 5.6 along c). The plasmon is given for light polarised along a, where the crystal conducts best. With the transitions between bands, the lowest plasmon lies at 11.67 eV, where that polarisation's ε₁ rises through zero and ε₂, with the free electrons' part, is 0.27.", "For light polarised along a, the ε₂ of the transitions between bands is already over 1 at 0.3 eV, the lowest energy that is looked at, so no onset is given. A clear window, in which it stays under 1 just above the plasmon, is looked for only where the plasmon lies under 5 eV.", "At 633 nm, by axis, ε is −25 + 23i along a, −30 + 26i along b and −11 + 17i along c. Depending on the polarisation, it reflects 78% along a, 80% along b and 66% along c, a contrast of 14 points.", "The absorption of a small sphere of it in water has no strong, clear peak between 0.5 and 5 eV, but rises to 93 μm² per μm³ by 5 eV. The sphere's plasmon needs ε₁ near −3.5 and a small ε₂.", "The remaining notes are on the crystal's structure and ground state.", "The crystal's relaxation moved far from the starting structure."]}, "run_times": {"this_property": ["r²SCAN single point with independent-particle optics (6 atoms, 420 k-points, 210-point k-mesh for the optics, 89 bands, k·p interpolation between the k-points): 70 s on 4 vCPUs (AMD EPYC)."]}}